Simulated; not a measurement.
{"series": "on hydroxylated monoclinic ZrO₂(-111), with 4.5 bridging OH per nm²: a precursor of Si binds at O–H and loses NMe₂ as HNMe₂", "what_changes": "the rest of the precursor", "about": "These values are gathered from the members' own records, and the series may have further members that aren't given here. A pair of members is compared in the methods that have both. The methods disagree on it if two put it in opposite orders, each by more than any stated margin, and it's otherwise too close to tell if one is within that margin. Signs are counted likewise. A percentage is null where the mean size is within the margin. Agreement between methods doesn't show that they're right.", "quantities": [{"quantity": "the barrier from the lowest earlier minimum on the surface to the saddle, in eV", "methods_and_checks": ["Plane-wave PAW DFT on slabs in the DFT code, with no zero-point terms. A learned potential proposed the structures, r²SCAN+rVV10 converged them, and any other method is a single point on those. This sort of step missed our check against measurements. Against 4 measured apparent activation energies, of silanes with silica's OH and of water with Al–CH₃, with zero-point terms added, r²SCAN+rVV10 was off by 0.27 eV on average (31% of their mean size), and too low in 2. On the same structures the error was 0.26 eV (30%) in HSE06-D3(BJ), 0.28 eV (33%) in rev-vdW-DF2, 0.48 eV (56%) in RPBE. Of 5 differences over 0.3 eV between those cases, r²SCAN+rVV10 had the right sign in 3, and was off by 0.45 eV (55%) on average. One reference was measured in supercritical CO₂, and one is our slope through two measured rates. No barrier of a metal precursor, or on a nitride, was checked. As a rough test of energies, one molecule's ligand exchanges in r²SCAN+rVV10 released this share of a whole cycle's measured heat, which includes the film's condensation: 72% for Al₂O₃. RPBE has no dispersion term, so can put a state that dispersion binds, as it does a large adsorbed molecule, far too high. The methods' agreement is therefore also counted without it."], "members": [{"member": "SiH(NMe₂)₃", "note": "Its own record lists a doubt. Its largest rise ends at a product far above its lowest.", "r²SCAN+rVV10": 0.55, "HSE06-D3(BJ)": 0.54, "rev-vdW-DF2": 0.55, "RPBE": 0.8, "ωB97M-V": 0.62}, {"member": "SiMe₃(NMe₂)", "note": "Its own record lists a doubt. It counts from the gas bound at another site.", "r²SCAN+rVV10": 0.79, "HSE06-D3(BJ)": 0.9, "rev-vdW-DF2": 0.77, "RPBE": 1.25, "ωB97M-V": 0.87}], "agreement": {"margin": 0.03, "all methods but RPBE": {"on_each_member's_sign": {"agree": 2, "disagree": 0}, "on_each_pair's_order": {"agree": 1, "disagree": 0}}, "all methods": {"on_each_member's_sign": {"agree": 2, "disagree": 0}, "on_each_pair's_order": {"agree": 1, "disagree": 0}}, "HSE06-D3(BJ) against r²SCAN+rVV10": {"on_each_member's_sign": {"agree": 2, "disagree": 0}, "on_each_pair's_order": {"agree": 1, "disagree": 0}, "mean_difference": 0.05, "mean_absolute_difference_as_percent_of_the_mean_size": 9.0, "mean_absolute_difference_in_changes_between_members_as_percent_of_their_mean_size": 50.0}, "rev-vdW-DF2 against r²SCAN+rVV10": {"on_each_member's_sign": {"agree": 2, "disagree": 0}, "on_each_pair's_order": {"agree": 1, "disagree": 0}, "mean_difference": -0.01, "mean_absolute_difference_as_percent_of_the_mean_size": 1.5, "mean_absolute_difference_in_changes_between_members_as_percent_of_their_mean_size": 8.3}, "ωB97M-V against r²SCAN+rVV10": {"on_each_member's_sign": {"agree": 2, "disagree": 0}, "on_each_pair's_order": {"agree": 1, "disagree": 0}, "mean_difference": 0.075, "mean_absolute_difference_as_percent_of_the_mean_size": 11.2, "mean_absolute_difference_in_changes_between_members_as_percent_of_their_mean_size": 4.2}, "RPBE against r²SCAN+rVV10": {"on_each_member's_sign": {"agree": 2, "disagree": 0}, "on_each_pair's_order": {"agree": 1, "disagree": 0}, "mean_difference": 0.355, "mean_absolute_difference_as_percent_of_the_mean_size": 53.0, "mean_absolute_difference_in_changes_between_members_as_percent_of_their_mean_size": 87.5}}}, {"quantity": "the largest rise on the whole way from the reactants to the products, any desorption included, in eV", "methods_and_checks": ["Plane-wave PAW DFT on slabs in the DFT code, with no zero-point terms. A learned potential proposed the structures, r²SCAN+rVV10 converged them, and any other method is a single point on those. This sort of step missed our check against measurements. Against 4 measured apparent activation energies, of silanes with silica's OH and of water with Al–CH₃, with zero-point terms added, r²SCAN+rVV10 was off by 0.27 eV on average (31% of their mean size), and too low in 2. On the same structures the error was 0.26 eV (30%) in HSE06-D3(BJ), 0.28 eV (33%) in rev-vdW-DF2, 0.48 eV (56%) in RPBE. Of 5 differences over 0.3 eV between those cases, r²SCAN+rVV10 had the right sign in 3, and was off by 0.45 eV (55%) on average. One reference was measured in supercritical CO₂, and one is our slope through two measured rates. No barrier of a metal precursor, or on a nitride, was checked. As a rough test of energies, one molecule's ligand exchanges in r²SCAN+rVV10 released this share of a whole cycle's measured heat, which includes the film's condensation: 72% for Al₂O₃. RPBE has no dispersion term, so can put a state that dispersion binds, as it does a large adsorbed molecule, far too high. The methods' agreement is therefore also counted without it."], "members": [{"member": "SiH(NMe₂)₃", "note": "Its own record lists a doubt. Its largest rise ends at a product far above its lowest.", "r²SCAN+rVV10": 0.76, "HSE06-D3(BJ)": 0.84, "rev-vdW-DF2": 0.7, "RPBE": 1.72, "ωB97M-V": 0.76}, {"member": "SiMe₃(NMe₂)", "note": "Its own record lists a doubt. It counts from the gas bound at another site.", "r²SCAN+rVV10": 0.79, "HSE06-D3(BJ)": 0.9, "rev-vdW-DF2": 0.77, "RPBE": 1.45, "ωB97M-V": 0.87}], "agreement": {"margin": 0.03, "all methods but RPBE": {"on_each_member's_sign": {"agree": 2, "disagree": 0}, "on_each_pair's_order": {"agree": 0, "disagree": 0, "too_close_to_tell": 1}}, "all methods": {"on_each_member's_sign": {"agree": 2, "disagree": 0}, "on_each_pair's_order": {"agree": 0, "disagree": 1}}, "HSE06-D3(BJ) against r²SCAN+rVV10": {"on_each_member's_sign": {"agree": 2, "disagree": 0}, "on_each_pair's_order": {"agree": 0, "disagree": 0, "too_close_to_tell": 1}, "mean_difference": 0.095, "mean_absolute_difference_as_percent_of_the_mean_size": 12.3, "mean_absolute_difference_in_changes_between_members_as_percent_of_their_mean_size": 100.0}, "rev-vdW-DF2 against r²SCAN+rVV10": {"on_each_member's_sign": {"agree": 2, "disagree": 0}, "on_each_pair's_order": {"agree": 0, "disagree": 0, "too_close_to_tell": 1}, "mean_difference": -0.04, "mean_absolute_difference_as_percent_of_the_mean_size": 5.2, "mean_absolute_difference_in_changes_between_members_as_percent_of_their_mean_size": 133.3}, "ωB97M-V against r²SCAN+rVV10": {"on_each_member's_sign": {"agree": 2, "disagree": 0}, "on_each_pair's_order": {"agree": 0, "disagree": 0, "too_close_to_tell": 1}, "mean_difference": 0.04, "mean_absolute_difference_as_percent_of_the_mean_size": 5.2, "mean_absolute_difference_in_changes_between_members_as_percent_of_their_mean_size": 266.7}, "RPBE against r²SCAN+rVV10": {"on_each_member's_sign": {"agree": 2, "disagree": 0}, "on_each_pair's_order": {"agree": 0, "disagree": 0, "too_close_to_tell": 1}, "mean_difference": 0.81, "mean_absolute_difference_as_percent_of_the_mean_size": 104.5, "mean_absolute_difference_in_changes_between_members_as_percent_of_their_mean_size": 1000.0}}}, {"quantity": "the saddle's energy from the gas, in eV", "methods_and_checks": ["Plane-wave PAW DFT on slabs in the DFT code, with no zero-point terms. A learned potential proposed the structures, r²SCAN+rVV10 converged them, and any other method is a single point on those. This sort of step missed our check against measurements. Against 4 measured apparent activation energies, of silanes with silica's OH and of water with Al–CH₃, with zero-point terms added, r²SCAN+rVV10 was off by 0.27 eV on average (31% of their mean size), and too low in 2. On the same structures the error was 0.26 eV (30%) in HSE06-D3(BJ), 0.28 eV (33%) in rev-vdW-DF2, 0.48 eV (56%) in RPBE. Of 5 differences over 0.3 eV between those cases, r²SCAN+rVV10 had the right sign in 3, and was off by 0.45 eV (55%) on average. One reference was measured in supercritical CO₂, and one is our slope through two measured rates. No barrier of a metal precursor, or on a nitride, was checked. As a rough test of energies, one molecule's ligand exchanges in r²SCAN+rVV10 released this share of a whole cycle's measured heat, which includes the film's condensation: 72% for Al₂O₃. RPBE has no dispersion term, so can put a state that dispersion binds, as it does a large adsorbed molecule, far too high. The methods' agreement is therefore also counted without it."], "members": [{"member": "SiH(NMe₂)₃", "note": "Its own record lists a doubt. Its largest rise ends at a product far above its lowest.", "r²SCAN+rVV10": -0.78, "HSE06-D3(BJ)": -1.01, "rev-vdW-DF2": -0.51, "RPBE": 1.72, "ωB97M-V": -0.87}, {"member": "SiMe₃(NMe₂)", "note": "Its own record lists a doubt.", "r²SCAN+rVV10": -0.33, "HSE06-D3(BJ)": -0.41, "rev-vdW-DF2": -0.15, "RPBE": 1.45, "ωB97M-V": -0.35}], "agreement": {"margin": 0.03, "all methods but RPBE": {"on_each_member's_sign": {"agree": 2, "disagree": 0}, "on_each_pair's_order": {"agree": 1, "disagree": 0}}, "all methods": {"on_each_member's_sign": {"agree": 0, "disagree": 2}, "on_each_pair's_order": {"agree": 0, "disagree": 1}}, "HSE06-D3(BJ) against r²SCAN+rVV10": {"on_each_member's_sign": {"agree": 2, "disagree": 0}, "on_each_pair's_order": {"agree": 1, "disagree": 0}, "mean_difference": -0.155, "mean_absolute_difference_as_percent_of_the_mean_size": 27.9, "mean_absolute_difference_in_changes_between_members_as_percent_of_their_mean_size": 33.3}, "rev-vdW-DF2 against r²SCAN+rVV10": {"on_each_member's_sign": {"agree": 2, "disagree": 0}, "on_each_pair's_order": {"agree": 1, "disagree": 0}, "mean_difference": 0.225, "mean_absolute_difference_as_percent_of_the_mean_size": 40.5, "mean_absolute_difference_in_changes_between_members_as_percent_of_their_mean_size": 20.0}, "ωB97M-V against r²SCAN+rVV10": {"on_each_member's_sign": {"agree": 2, "disagree": 0}, "on_each_pair's_order": {"agree": 1, "disagree": 0}, "mean_difference": -0.055, "mean_absolute_difference_as_percent_of_the_mean_size": 9.9, "mean_absolute_difference_in_changes_between_members_as_percent_of_their_mean_size": 15.6}, "RPBE against r²SCAN+rVV10": {"on_each_member's_sign": {"agree": 0, "disagree": 2}, "on_each_pair's_order": {"agree": 0, "disagree": 1}, "mean_difference": 2.14, "mean_absolute_difference_as_percent_of_the_mean_size": 385.6, "mean_absolute_difference_in_changes_between_members_as_percent_of_their_mean_size": 160.0}}}, {"quantity": "the adsorption energy, in eV", "methods_and_checks": ["Plane-wave PAW DFT on slabs in the DFT code, with no zero-point terms. A learned potential proposed the structures, r²SCAN+rVV10 converged them, and any other method is a single point on those. This sort of step missed our check against measurements. Against 4 measured apparent activation energies, of silanes with silica's OH and of water with Al–CH₃, with zero-point terms added, r²SCAN+rVV10 was off by 0.27 eV on average (31% of their mean size), and too low in 2. On the same structures the error was 0.26 eV (30%) in HSE06-D3(BJ), 0.28 eV (33%) in rev-vdW-DF2, 0.48 eV (56%) in RPBE. Of 5 differences over 0.3 eV between those cases, r²SCAN+rVV10 had the right sign in 3, and was off by 0.45 eV (55%) on average. One reference was measured in supercritical CO₂, and one is our slope through two measured rates. No barrier of a metal precursor, or on a nitride, was checked. As a rough test of energies, one molecule's ligand exchanges in r²SCAN+rVV10 released this share of a whole cycle's measured heat, which includes the film's condensation: 72% for Al₂O₃. RPBE has no dispersion term, so can put a state that dispersion binds, as it does a large adsorbed molecule, far too high. The methods' agreement is therefore also counted without it."], "members": [{"member": "SiH(NMe₂)₃", "note": "Its own record lists a doubt. In its adsorbed state a bond of the surface's own has already changed. Its largest rise ends at a product far above its lowest.", "r²SCAN+rVV10": -1.33, "HSE06-D3(BJ)": -1.55, "rev-vdW-DF2": -1.06, "RPBE": 0.91, "ωB97M-V": -1.49}, {"member": "SiMe₃(NMe₂)", "note": "Its own record lists a doubt. In its adsorbed state a bond of the surface's own has already changed.", "r²SCAN+rVV10": -1.12, "HSE06-D3(BJ)": -1.32, "rev-vdW-DF2": -0.92, "RPBE": 0.6, "ωB97M-V": -1.22}], "agreement": {"margin": 0.03, "all methods but RPBE": {"on_each_member's_sign": {"agree": 2, "disagree": 0}, "on_each_pair's_order": {"agree": 1, "disagree": 0}}, "all methods": {"on_each_member's_sign": {"agree": 0, "disagree": 2}, "on_each_pair's_order": {"agree": 0, "disagree": 1}}, "HSE06-D3(BJ) against r²SCAN+rVV10": {"on_each_member's_sign": {"agree": 2, "disagree": 0}, "on_each_pair's_order": {"agree": 1, "disagree": 0}, "mean_difference": -0.21, "mean_absolute_difference_as_percent_of_the_mean_size": 17.1, "mean_absolute_difference_in_changes_between_members_as_percent_of_their_mean_size": 9.5}, "rev-vdW-DF2 against r²SCAN+rVV10": {"on_each_member's_sign": {"agree": 2, "disagree": 0}, "on_each_pair's_order": {"agree": 1, "disagree": 0}, "mean_difference": 0.235, "mean_absolute_difference_as_percent_of_the_mean_size": 19.2, "mean_absolute_difference_in_changes_between_members_as_percent_of_their_mean_size": 33.3}, "ωB97M-V against r²SCAN+rVV10": {"on_each_member's_sign": {"agree": 2, "disagree": 0}, "on_each_pair's_order": {"agree": 1, "disagree": 0}, "mean_difference": -0.13, "mean_absolute_difference_as_percent_of_the_mean_size": 10.6, "mean_absolute_difference_in_changes_between_members_as_percent_of_their_mean_size": 28.6}, "RPBE against r²SCAN+rVV10": {"on_each_member's_sign": {"agree": 0, "disagree": 2}, "on_each_pair's_order": {"agree": 0, "disagree": 1}, "mean_difference": 1.98, "mean_absolute_difference_as_percent_of_the_mean_size": 161.6, "mean_absolute_difference_in_changes_between_members_as_percent_of_their_mean_size": 247.6}}}, {"quantity": "the reaction energy, in eV", "methods_and_checks": ["Plane-wave PAW DFT on slabs in the DFT code, with no zero-point terms. A learned potential proposed the structures, r²SCAN+rVV10 converged them, and any other method is a single point on those. This sort of step missed our check against measurements. Against 4 measured apparent activation energies, of silanes with silica's OH and of water with Al–CH₃, with zero-point terms added, r²SCAN+rVV10 was off by 0.27 eV on average (31% of their mean size), and too low in 2. On the same structures the error was 0.26 eV (30%) in HSE06-D3(BJ), 0.28 eV (33%) in rev-vdW-DF2, 0.48 eV (56%) in RPBE. Of 5 differences over 0.3 eV between those cases, r²SCAN+rVV10 had the right sign in 3, and was off by 0.45 eV (55%) on average. One reference was measured in supercritical CO₂, and one is our slope through two measured rates. No barrier of a metal precursor, or on a nitride, was checked. As a rough test of energies, one molecule's ligand exchanges in r²SCAN+rVV10 released this share of a whole cycle's measured heat, which includes the film's condensation: 72% for Al₂O₃. RPBE has no dispersion term, so can put a state that dispersion binds, as it does a large adsorbed molecule, far too high. The methods' agreement is therefore also counted without it."], "members": [{"member": "SiH(NMe₂)₃", "note": "Its own record lists a doubt. Its largest rise ends at a product far above its lowest.", "r²SCAN+rVV10": -1.59, "HSE06-D3(BJ)": -1.73, "rev-vdW-DF2": -1.37, "RPBE": -0.42, "ωB97M-V": -1.7}, {"member": "SiMe₃(NMe₂)", "note": "Its own record lists a doubt.", "r²SCAN+rVV10": -1.01, "HSE06-D3(BJ)": -1.2, "rev-vdW-DF2": -0.88, "RPBE": -0.34, "ωB97M-V": -1.06}], "agreement": {"margin": 0.03, "all methods but RPBE": {"on_each_member's_sign": {"agree": 2, "disagree": 0}, "on_each_pair's_order": {"agree": 1, "disagree": 0}}, "all methods": {"on_each_member's_sign": {"agree": 2, "disagree": 0}, "on_each_pair's_order": {"agree": 1, "disagree": 0}}, "HSE06-D3(BJ) against r²SCAN+rVV10": {"on_each_member's_sign": {"agree": 2, "disagree": 0}, "on_each_pair's_order": {"agree": 1, "disagree": 0}, "mean_difference": -0.165, "mean_absolute_difference_as_percent_of_the_mean_size": 12.7, "mean_absolute_difference_in_changes_between_members_as_percent_of_their_mean_size": 8.6}, "rev-vdW-DF2 against r²SCAN+rVV10": {"on_each_member's_sign": {"agree": 2, "disagree": 0}, "on_each_pair's_order": {"agree": 1, "disagree": 0}, "mean_difference": 0.175, "mean_absolute_difference_as_percent_of_the_mean_size": 13.5, "mean_absolute_difference_in_changes_between_members_as_percent_of_their_mean_size": 15.5}, "ωB97M-V against r²SCAN+rVV10": {"on_each_member's_sign": {"agree": 2, "disagree": 0}, "on_each_pair's_order": {"agree": 1, "disagree": 0}, "mean_difference": -0.08, "mean_absolute_difference_as_percent_of_the_mean_size": 6.2, "mean_absolute_difference_in_changes_between_members_as_percent_of_their_mean_size": 10.3}, "RPBE against r²SCAN+rVV10": {"on_each_member's_sign": {"agree": 2, "disagree": 0}, "on_each_pair's_order": {"agree": 1, "disagree": 0}, "mean_difference": 0.92, "mean_absolute_difference_as_percent_of_the_mean_size": 70.8, "mean_absolute_difference_in_changes_between_members_as_percent_of_their_mean_size": 86.2}}}]}